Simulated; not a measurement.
{"formula": "In3GaO6", "space_group": "Ia-3", "property": "point defect", "of": {"defect": "Mg on Ga's site"}, "method": {"name": "DD-RSH-CAM supercell at one k-point, with the atoms held where r²SCAN left them after a search in PBEsol, and corrected for its size", "program": "VASP 6.6.1, with our DFT code for the band gap and the permittivities, and pydefect 0.10.1 for the correction", "known_error": "Four deep acceptors' levels were 0.4 to 1.2 eV deeper than measured."}, "notes": ["Charges from +1 to −1 were calculated, in a supercell of 80 atoms whose images lie 9.9 Å apart. There, at one mean-value k-point, away from Γ, VASP relaxed seven defect structures with PBEsol, and then, with r²SCAN, the best at each charge that the defect held. A relaxation stops, often at its first step in the second functional, once it is predicted to gain under 4 meV more in the first or 8 meV in the second, and that gain is counted. One that runs out of steps may have up to 50 meV left. The size correction (after Kumagai and Oba) uses a static permittivity of 11.2.", "VASP then ran DD-RSH-CAM on four of the defect's structures and on the perfect cell, with the atoms held. Those are the states that were stable in r²SCAN or might become so, and the hybrid hasn't tested any other charge. The valence-band top is the perfect cell's highest level, moved by r²SCAN's step from its k-point to the true top, and the gap of 3.8 eV is DD-RSH-CAM's by our DFT code. DD-RSH-CAM's share of exact exchange falls from 100% at short range to 23% at long range, which is the inverse of the crystal's electronic permittivity, and is half way between at 0.3 Å.", "This Mg has no valence electron left to give once the defect's charge is −1, so at +1 the further holes are on the host's atoms, some of which may have formed a new bond. Only the nearest neighbours are listed, so longer bonds may be left out.", "The remaining notes are on the crystal's structure and ground state.", "The gap of an oxide of Zn, Cd, In or tetravalent Sn in r²SCAN is often half the real one."], "caution": "Some of these results are doubtful; see the notes after them.", "structure": {"cell": {"a": 9.935}, "sites": [["In", "24d", 0.2864, 0, 0.25], ["Ga", "8a", 0, 0, 0], ["O", "48e", 0.0868, 0.1331, 0.6291]], "relaxed_in": "r²SCAN", "starting_structure": "an ordered model of a disordered alloy, made by putting other elements into a structure from the Materials Project or the Crystallography Open Database and relaxing it with the learned potential PET-OMat"}, "values": {"host_band_gap_eV": 3.82, "stable_charges": [1, 0, -1], "further_charges_may_be_stable": true, "transition_levels": [{"charges": "+1/0", "above_valence_band_eV": 1.13, "below_conduction_band_eV": 2.69}, {"charges": "0/-1", "above_valence_band_eV": 1.39, "below_conduction_band_eV": 2.43}]}, "ground_state": {"method": "r²SCAN", "program": "our DFT code", "energy_above_hull_meV_per_atom": 39, "magnetic_order": "none"}, "notes_on_the_results": {"notes": ["As the Fermi level rises through the gap, the defect's charge goes from +1 to 0, then −1. (+1/0) lies 1.13 eV above the valence-band top and 2.69 eV below the conduction-band bottom. (0/−1) lies 1.39 eV above the valence-band top and 2.43 eV below the conduction-band bottom.", "Counting from the valence-band top, the study from r²SCAN's energies, in HSE06's gap of 2.7 eV, has (0/−1) at 0.80 eV. That puts (0/−1) 1.95 eV below HSE06's conduction-band bottom. That study's energy at a charge of 0 isn't plain r²SCAN's, whose self-interaction tends to spread a carrier. The trapped hole's energy is taken from its orbital, as calculated in the same structure without that carrier.", "At a charge of −1, it has 6 O at 2.13 Å, where Ga had 6 O at 2.03 Å. At a charge of 0, with one unpaired electron and 58% of the atoms' spin on one O, it has 6 O at 2.08 to 2.15 Å, where Ga had 6 O at 2.03 Å. At a charge of +1, it has 6 O at 1.99 to 2.16 Å, where Ga had 6 O at 2.03 Å, and lies 0.3 Å off the site.", "At a charge of +1, DD-RSH-CAM leaves a force of 1.8 eV/Å, net of any in the perfect cell, on an atom, so that state might gain up to some tenths of an eV by relaxing. With self-interaction taken out, the study in r²SCAN traps a hole 0.80 eV from the valence-band top, at a charge of 0. Methods can differ by half an eV or more on such a carrier, even on one structure.", "No starting structure put a second hole into the first one's distortion, so a state with two may lie lower than any here, which would deepen its level or add one.", "In the study in r²SCAN, the last hole at a charge of +1 is bound hardly more deeply, if at all, than one that traps itself in the perfect crystal, which gains 0.35 eV with its self-interaction avoided. So it may belong or pass to the host, and that charge may not be stable. In our tests on nine oxides of Zn, Cd or main-group metals, DD-RSH-CAM's gap was always wider than the measured one, by 0.7 eV on average. So this gap may be too wide, and levels may lie nearer one edge or both than is given.", "The remaining notes are on the crystal's structure and ground state.", "Another structure of this formula, one from Alexandria in space group R-3, lies 19 meV per atom below the crystal."]}, "run_times": {"this_property": ["Our DFT code, r²SCAN DFPT permittivity and Born charges with their ground state (40 atoms, 32 k-points, 32-point k-mesh for the density and further k-points of its own for the field's response): 74 s on 16 vCPUs (AMD EPYC).", "Our DFT code, RPA@r²SCAN dielectric matrix at one q-point with its ground state (40 atoms, 1 k-point, 2,045 empty bands, 150 eV screening cutoff): 52 s on 16 vCPUs (AMD EPYC).", "Our DFT code, DD-RSH-CAM single point (40 atoms, 3×3×3 k-mesh): 96 s on 16 vCPUs (AMD EPYC).", "Our DFT code, DD-RSH-CAM's screened stand-in single point with band energies (40 atoms, 3×3×3 k-mesh, bands at 2 k-points): 2.6 min on 16 vCPUs (AMD EPYC).", "Our DFT code, r²SCAN single point (40 atoms, 3×3×3 k-mesh): 15 s on 4 vCPUs (Intel Xeon Platinum 8259CL).", "Our DFT code, HSE06 single point with band energies (40 atoms, 3×3×3 k-mesh, bands at 2 k-points): 2.5 min on 16 vCPUs (AMD EPYC).", "Our DFT code, r²SCAN single point with band energies (40 atoms, 32 k-points, bands at 4 k-points): 28 s on 4 vCPUs (AMD EPYC).", "Our DFT code, r²SCAN DFPT Γ-point phonons, permittivity and Born charges with their ground state (40 atoms, 32 k-points, 32-point k-mesh for the density and further k-points of its own for the field's response): 2.5 min on 16 vCPUs (AMD EPYC).", "pydefect, finite-size charge corrections, 12 runs: 2 to 5 s each on 4 vCPUs (AMD EPYC), summing to 32 s.", "Its runs, timed or not, include those on the perfect crystal, and the semilocal search for the defect's structures."]}}